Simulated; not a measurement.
{"formula": "CaCuIn", "space_group": "P-62m", "property": "electric field gradients and quadrupole couplings", "method": {"name": "r²SCAN", "program": "dft", "known_error": "In our tests on 74 crystals, 83 quadrupole couplings of various elements lay typically 10% from the measured ones, and within 25% four times in five, though small ones can be far off."}, "notes": ["Spin–orbit coupling is left out, which can move the gradients at and beside In. In our tests it moved some heavy elements' by next to nothing, and Bi's in Bi₂Se₃ by over half."], "caution": "Some of these results are doubtful; see the notes after them.", "structure": {"cell": {"a": 7.419, "c": 4.151}, "sites": [["Ca", "3f", 0.4104, 0, 0], ["Cu", "1a", 0, 0, 0], ["Cu", "2d", "1/3", "2/3", 0.5], ["In", "3g", 0.752, 0, 0.5]], "relaxed_in": "r²SCAN", "starting_structure": "a calculated one from the Alexandria database"}, "values": {"sites": null}, "ground_state": {"method": "r²SCAN", "program": "dft", "energy_above_hull_meV_per_atom": 69, "magnetic_order": "none"}, "notes_on_the_results": {"notes": ["The gradients are for atoms at rest. Vzz is the tensor's principal value of largest size, in 10²¹ V/m², and η its asymmetry. C_Q is the size of eQVzz/h, for ⁶³Cu, which has spin 3/2 and Q = −220 mb (Stone, IAEA, INDC(NDS)-0833, 2021). A site's number counts its element's sites in the structure's order. None is given as a value, since a gradient at Cu didn't settle.", "The gradient at Cu1 didn't settle, since its Vzz of about −0.23 changes by 0.89 on a coarser mesh of k-points.", "At Cu2, Vzz = +5.55 along c and η = 0, so ⁶³Cu has C_Q = 29.5 MHz and its NQR line at 14.8 MHz.", "By Löwdin's projections, Cu2's d orbitals hold 9.78 electrons, and dxy + dx²−y² − (dxz + dyz)/2 − dz² is 0.00, with z along the axis of Vzz. These counts move charge from anions to cations, so they compare only between sites with like neighbours, and to about 0.03 electron. A positive imbalance makes Vzz more positive, but uneven p orbitals, which aren't counted, often outweigh it.", "Vzz at other sites: Ca +0.43, In −3.14. Vzz at In is unsure, since it changes much with the k-points.", "At another element's site that isn't called unsure, a coarser mesh of k-points may change the gradient by up to a quarter, or by 0.04 × 10²¹ V/m² where it is small.", "The remaining notes are on the crystal's structure and ground state.", "Another structure of this formula, one built by analogy with a form of CaAuIn, in space group Pnma, lies 39 meV per atom below the crystal."]}, "run_times": {"this_property": ["r²SCAN single point with electric field gradients (9 atoms, 2,420 k-points): 20 s on 16 vCPUs (AMD EPYC).", "r²SCAN single point with electric field gradients (9 atoms, 1,215 k-points): 21 s on 4 vCPUs (AMD EPYC).", "r²SCAN single point (9 atoms, 588 k-points): 20 s on 4 vCPUs (AMD EPYC).", "Together these used 8.1 vCPU-minutes."]}}